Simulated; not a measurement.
{"formula": "Cu2Mn(PO4)2", "space_group": "P1", "property": "orbital make-up of the electronic states", "method": {"name": "r²SCAN+U (U = 3 eV on Cu and 1.7 eV on Mn), with Löwdin's projections of the states", "program": "our DFT code", "known_error": "In our tests on eleven compounds of Cr to Ni, VASP's U, which acts on other orbitals than our DFT code's, gave the d states 1 to 9 points more of the valence edge, in one made the lowest empty state another band's, and moved the d states' centre up by up to 0.4 eV and the anion's p down by up to 0.6 in the five where those were compared, while another choice of orbitals often changes a share by 10 to 60% of itself."}, "notes": ["Our DFT code projects the states on free atoms' orbitals, made orthogonal by Löwdin's method, and our own script averages over energy, so counts and shares are approximate.", "A shell's centre is the mean energy of the middle 80% of its filled states, over all its element's atoms, and its marks are the means around their 10% and 90% points. Its count includes its share of the bonds, so a formally empty shell has one too.", "What a shell has below the lowest energy that is counted, as in the 2s bands of N, O and F, is left out, so its count can be short.", "Energies are from the valence-band top, and states are counted down to −12 eV. A shell may have gaps between its marks, so its centre is a mean and needn't be a level. Weight in a distant band can pull a mark far out, and the centre too.", "The U lowers the filled states of the shell that it acts on and raises the empty ones, so these figures depend on its size.", "The shares of the highest filled and the lowest empty state are means over any states that are degenerate with them. Those within 0.3 eV can differ, since a flatter band nearby can outweigh that state.", "The rest of the states lies in shells that aren't named, such as most elements' outer s, or in no orbital, as between the atoms. Most metals' empty p shells aren't projected on, so their neighbours' counts and shares take in part of that weight.", "The remaining notes are on the crystal's structure and ground state.", "In our tests on ten oxides and oxychlorides of divalent Cu, the gap in r²SCAN with a U missed measured ones by 0.4 eV on average, and was from 1.0 too narrow to 0.4 too wide.", "r²SCAN+U can choose the wrong magnetic order, or give one to a crystal that really has none.", "Where Cu is beyond divalent, the gap and the moments can be false: r²SCAN with a U gave both to LaCuO₃, whose films are paramagnetic metals (Wang et al., arXiv:2504.07369, 2025)."], "caution": "The crystal's structure or ground state is in some doubt; see the notes after the results.", "structure": {"cell": {"a": 4.825, "b": 5.393, "c": 6.361, "alpha": 73.24, "beta": 86.8, "gamma": 68.95}, "sites": [["Cu", "1a", 0, 0, 0], ["Cu", "1a", 0.2663, 0.2384, 0.3133], ["Mn", "1a", 0.5604, 0.498, 0.625], ["P", "1a", 0.6364, 0.5651, 0.0959], ["P", "1a", 0.9091, 0.8893, 0.5337], ["O", "1a", 0.0421, 1.0056, 0.3127], ["O", "1a", 0.0973, 0.5889, 0.6429], ["O", "1a", 0.428, 0.8517, 0.9702], ["O", "1a", 0.5056, 0.4539, 0.3163], ["O", "1a", 0.5931, 0.9012, 0.481], ["O", "1a", 0.6647, 0.3579, 0.9615], ["O", "1a", 0.8966, 0.0771, 0.6806], ["O", "1a", 0.9417, 0.5736, 0.1443]], "relaxed_in": "r²SCAN+U (U = 3 eV on Cu and 1.7 eV on Mn)", "starting_structure": "a guess, made by putting other elements into another crystal's structure, and relaxing or resizing it with learned potentials"}, "values": {"filled_shells": {"Cu 3d": {"electrons_per_atom": 9.2, "centre_eV": -4.15, "lower_mark_eV": -6.4, "upper_mark_eV": -2.4}, "Mn 3d": {"electrons_per_atom": 5.1, "centre_eV": -2.18, "lower_mark_eV": -5.0, "upper_mark_eV": -0.4}, "P 3p": {"electrons_per_atom": 1.0, "centre_eV": -6.32, "lower_mark_eV": -7.7, "upper_mark_eV": -3.3}, "O 2p": {"electrons_per_atom": 5.1, "centre_eV": -4.14, "lower_mark_eV": -7.7, "upper_mark_eV": -1.5}}, "shares_within_0.3_eV_of_the_valence_band_top_percent": {"Mn 3d": 54, "O 2p": 36, "Cu 3d": 4, "P 3p": 1, "the rest": 5}, "shares_within_0.3_eV_of_the_conduction_band_bottom_percent": {"Cu 3d": 70, "O 2p": 24, "P 3p": 1, "Mn 3d": 1, "the rest": 5}, "shares_of_the_highest_filled_state_percent": {"Mn 3d": 54, "O 2p": 36, "Cu 3d": 4, "P 3p": 1, "the rest": 5}, "shares_of_the_lowest_empty_state_percent": {"Cu 3d": 72, "O 2p": 21, "P 3p": 1, "Mn 3d": 1, "the rest": 5}}, "ground_state": {"method": "r²SCAN+U", "program": "our DFT code", "energy_above_hull_meV_per_atom": 7, "magnetic_order": "antiferromagnetic"}, "notes_on_the_results": {"notes": ["The remaining notes are on the crystal's structure and ground state.", "In rougher runs, whose k-points may differ, another magnetic order lies only 2.4 meV per Cu or Mn atom above the one that is given, and has a gap in r²SCAN+U that is about 0.4 eV narrower.", "The electrons with a U may settle in several states, and this is the lowest that a search found in this cell."]}, "run_times": {"this_property": ["Our DFT code, r²SCAN+U single point with density of states (26 atoms, 90 k-points, 715-point k-mesh for the density of states, spin-polarised): 4.0 min on 16 vCPUs (AMD EPYC)."]}}